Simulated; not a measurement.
{"formula": "LaFeCoSi2", "space_group": "I-4m2", "property": "magnetocrystalline anisotropy and orbital moments", "method": {"name": "r²SCAN with spin–orbit coupling, in the projected form, by second variation, summed by tetrahedra", "program": "dft", "known_error": "On 20 ferromagnetic metals in our tests, given their measured structures and orders, it had the measured easy direction for 16 and the anisotropy constant within a factor of two for 10, but another order can reverse its sign. r²SCAN has no unique form for spins that can tilt. On 60 random magnets with small cells, in the DFT code but with smearing, older PAW data and coarser k-meshes, the spin–orbit part in its multicollinear form, which we trust less, differed from the projected form's by a median of 21%, and had the other sign for 6. In the projected form, second variation came within 10% of self-consistent runs for 56 of the 58 of those that had both."}, "notes": ["In the calculated order, spins are opposed in all of the Co–Fe pairs at 2.85 Å and in none of the Co–Co pairs at 4.03 Å. The real crystal's pattern can be another.", "The anisotropy is for 0 K, and includes the dipolar energy. We haven't tested the orbital moments against measurements.", "The remaining notes are on the crystal's structure and ground state.", "r²SCAN puts the magnetic metals Cr, Fe and Co too low in energy beside many of their compounds, so one that has been made can seem unstable, most of all where that element is among its competing phases.", "r²SCAN can give a metal moments that are too large, or that the real one lacks, and can choose the wrong order."], "structure": {"cell": {"a": 4.032, "c": 10.085}, "sites": [["La", "2a", 0, 0, 0], ["Fe", "2c", 0, 0.5, 0.25], ["Co", "2d", 0, 0.5, 0.75], ["Si", "4e", 0, 0, 0.359]], "relaxed_in": "r²SCAN", "starting_structure": "a calculated one from the Open Quantum Materials Database"}, "values": {"anisotropy_constant_MJ_per_m3": 0.56, "anisotropy_energy_meV_per_magnetic_atom": 0.14, "easy_axis": "c", "direction_is_clear_of_the_k_point_error": true, "orbital_moments_μB": {"spins along c": {"Fe": 0.039, "Co": 0.053}, "spins along a": {"Fe": 0.059, "Co": 0.046}}}, "ground_state": {"method": "r²SCAN", "program": "dft", "energy_above_hull_meV_per_atom": 34, "magnetic_order": "antiferromagnetic", "kind_of_order_is_decided_in_this_method": false}, "notes_on_the_results": {"notes": ["Spin–orbit coupling is added to the collinear state by second variation. In r²SCAN the spin moments within atomic spheres are Fe ±1.47, Co ±0.98 μB. The magnetic atoms are taken to be those of Fe and Co.", "The easy axis is c. Spins at right angles to it, along a, cost 0.143 meV per magnetic atom more, so K = 0.56 MJ/m³, to within about 0.06 from the k-points and how they are summed.", "In meV per magnetic atom, the energy along a less that along c is made of +0.107 from spin–orbit coupling in second variation with smearing, +0.030 from removing the smearing and +0.005 from the dipolar fields between the atoms (without a sample's shape). Half the change in each element's spin–orbit energy is La +0.084, Fe +0.000, Co +0.022, Si −0.001. That splits what two elements cause together equally between them, and would add up to the first part if second order were exact.", "Orbital moments are means over a site's atoms, projected on orthogonalised (Löwdin) atomic orbitals, in second variation, and positive where parallel to the atom's spin.", "The dipolar part is summed over the spin density of the run without spin–orbit coupling. It leaves out each atom's field on itself, taking an atom to be all the points that lie nearest to it. With touching spheres as the atoms, it would be +0.004 meV per magnetic atom, in place of +0.005.", "In its projected form, r²SCAN sees the spin density only along the direction that is being tested, so a tilt of the spins away from that direction has no exchange field.", "The finest k-mesh has 2,592 points. The directions' energies are summed on it by tetrahedra, which have no smearing but converge more slowly with the k-mesh. The density, the spin and orbital moments and the elements' shares have a Gaussian smearing of 0.1 eV. The PAW data and the cutoff, of 561 eV, are the defaults of the DFT code."]}, "run_times": {"this_property": ["r²SCAN single point (10 atoms, 324 k-points, spin-polarised): 24 s on 4 vCPUs (Intel Xeon).", "NumPy and SciPy, dipolar sum over the spin density: 4 s on 4 vCPUs (Intel Xeon).", "r²SCAN single point with force-theorem magnetic anisotropy, continued from the converged state (10 atoms, 324 k-points, 2,592-point k-mesh for the non-self-consistent bands, spin-polarised): 5.3 min on 4 vCPUs (Intel Xeon).", "Together these used 23 vCPU-minutes."]}}